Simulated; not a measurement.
{"formula": "Sr3SeF3", "space_group": "R-3", "property": "refractive index and optical absorption", "method": {"name": "r²SCAN by independent particles, moved to HSE06's gap, without excitons, local fields, phonons or spin–orbit coupling", "program": "dft", "known_error": "In our tests on 54 crystals with direct gaps over 1.2 eV, it missed the refractive index measured below the gap by 3% on average, while Abbe numbers were about a quarter too high, and absorption near the edge was often only half the measured."}, "notes": ["The onsets share the error of HSE06's gap. In our tests on 150 semiconductors to which it gave 1 to 4 eV, HSE06 missed the measured gap by 0.3 eV on average, and was up to about 1 eV too narrow in ionic ones.", "Coordinates of k are in the reciprocal axes of the conventional cell."], "caution": "Some of these results are doubtful; see the notes after them.", "structure": {"cell": {"a": 7.284, "c": 21.085}, "sites": [["Sr", "18f", 0.0004, 0.3274, 0.0881], ["Se", "6c", 0, 0, 0.3333], ["F", "18f", 0.002, 0.3322, 0.2057]], "relaxed_in": "r²SCAN", "starting_structure": "a calculated one from the Alexandria database"}, "values": {"refractive_index_at_long_wavelengths": 2.13, "electronic_permittivity": 4.55, "refractive_index_at_589_nm": 1.74, "refractive_index_at_589_nm_by_polarisation": {"across c": 2.26, "along c": 0.7}, "birefringence_at_long_wavelengths": 0.228, "birefringence_at_589_nm": 1.564, "abbe_number": null, "onset_of_direct_absorption_at_1_per_μm_eV": 1.59, "onset_above_band_gap_eV": 0.27, "onset_of_direct_absorption_at_10_per_μm_eV": 1.61, "direct_absorption_at_589_nm_per_μm": 13, "efficiency_of_an_ideal_solar_cell_0.5_μm_thick_by_direct_absorption_percent": 24.1}, "ground_state": {"method": "r²SCAN", "program": "dft", "energy_above_hull_meV_per_atom": 78, "magnetic_order": "none"}, "notes_on_the_results": {"notes": ["Every transition is moved up by 0.41 eV, which makes the least direct gap 1.59 eV, as in HSE06. The band gap in HSE06 is 1.32 eV, and without phonons nothing is absorbed between the two.", "The transition across r²SCAN's least direct gap, at a point near k = (0.04, 0.22, 1.46), is weak: its Kane energy 2|p|²/m is 0.54 eV, as a mean over polarisations (0.03 across c and 1.6 along c). No transition at that point up to 3.0 eV higher has a mean Kane energy of 1 eV. But absorption is strong just above that gap, so the transition across the least direct gap doesn't describe the edge.", "Up to 9 eV, the mean ε₂, smoothed by 0.1 eV, has 5 peaks, of which the lowest in energy and the most prominent are 5.9 at 1.7 eV, 4.3 at 2.6 eV, 3.3 at 5.5 eV and 4.4 at 8.7 eV.", "Light of 589 nm lies above the direct gap, so the index there is the real part of a complex one, which we haven't tested and which can change fast with the wavelength. The mean index rises by 0.4165 from 656 to 486 nm, for an Abbe number of 1.8, which doesn't count, since the crystal absorbs at or near those wavelengths.", "The mean indices, the absorption, its onsets and the efficiency are from n and k averaged over the three principal polarisations, whose permittivities are the eigenvalues of the complex tensor. The electronic permittivity is the mean of those eigenvalues in the static limit, and so needn't be the mean index squared. At 589 nm the three polarisations have indices of 0.70, 2.26 and 2.26, and coefficients 4πk/λ of 22, 8.4 and 8.4 per μm. Where the polarisations differ much, a real film or powder can be far from their mean, depending on its grains' size and orientation. Strong transitions at lower photon energies push at least one polarisation's ε₁ near or below zero there. Local fields and those transitions' lifetimes would move and weaken that resonance, so the values at this wavelength are only rough.", "Sunlight (AM1.5G) offers 35.4 mA/cm² above the band gap of 1.32 eV, of which a film 500 nm thick on a mirror, with no reflection at its front, absorbs 25.7 by direct transitions. With only the radiative loss of a perfect absorber with that gap, a film's efficiency would be 24.1%.", "The remaining notes are on the crystal's structure and ground state.", "At its size, the gap in r²SCAN is typically 20 to 40% too narrow, by our tests, and can be under half the real one."]}, "run_times": {"this_property": ["HSE06 single point with band energies (14 atoms, 4×4×4 k-mesh, bands at 1 k-point): 26 s on 16 vCPUs (AMD EPYC).", "r²SCAN single point with independent-particle optics (14 atoms, 100 k-points, 158 bands, k·p interpolation between the k-points): 73 s on 4 vCPUs (AMD EPYC).", "r²SCAN single point with independent-particle optics (14 atoms, 100 k-points, 1 k-point for the optics, 51 empty bands): 23 s on 4 vCPUs (AMD EPYC).", "Together these used 13 vCPU-minutes."]}}